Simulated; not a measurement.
{"step": "CH3CCH2* → CH2CCH2* + H*", "face": "NiSi(111)", "about": "Part of a network of reactions for the thermal atomic layer deposition of NiSi on itself. The slab was cut from the crystal at rev-vdW-DF2's lattice (a = 5.156, b = 3.364, c = 5.600 Å), and is 8.2 Å thick, with its lowest 57% of atoms held and Ni and Si outermost. In rev-vdW-DF2 it had the lowest surface energy, by only 1 to 3%, of 39 endings of 9 low-index faces that aren't polar, each in its smallest cell, at chemical potentials midway between those of the film's equilibria with its two neighbouring solids. In rev-vdW-DF2's tests of this slab with Cl, CO and an adatom, a finer k-mesh than the energies' moved an energy of adsorption by up to 0.01 eV (0.8%), a wider cell (where the site was the same) by 0.009 eV (0.7%), and more held layers by 0.03 eV (2.3%), where the percentages are of those energies' mean size.", "method": "Plane-wave PAW DFT in our DFT code. rev-vdW-DF2 made the structures and vibrations, from starts that learned potentials proposed, and r²SCAN+rVV10, optB88-vdW and RPBE are single points on those structures. optB88-vdW is close kin to rev-vdW-DF2, so their agreement shows little, and RPBE has no dispersion, so it binds large fragments too weakly. A star marks what is adsorbed. Each fragment is alone in its cell on a clean face, where a film that grows is crowded and rough. Energies are electronic, with no zero-point energy unless they say so. The slab is Ni42Si48, with its lowest 51 atoms held, in a cell of 1.16 nm² by 25 Å, with a dipole correction. Its k-mesh is 2×2 shifted for structures and 3×3 shifted for energies, which are extrapolated from a Gaussian smearing of 0.2 eV. Each energy had a search for lower electronic states. rev-vdW-DF2's also tested for a magnet, and the other methods have spin only where it found one. Wavenumbers are with the slab held still, so by the reduced mass the stretch of a bond to one of its atoms is too low, by up to about half where that atom is much the lighter. Reactants and products are each at their lowest found, and apart, from runs that aren't among those timed here. Atoms count as bonded within 1.22 times the sum of their covalent radii plus 0.1 Å, and hollows of different stacking aren't told apart.", "search": "The learned potential PET-MAD began 18 scans and 40 guesses with the bonds half made, and refined the lowest, which it also tried at 24 other places. Another learned potential climbed from 32 copies of the lowest tops. DFT tried 3 of the lowest paths, and a lower one may exist. Moves between sites and conformers are taken to be faster than the step. One calculator jumped between all these structures, which is the likely cause of any warning on its trajectory's energy.", "known_errors": ["Against 15 barriers of small molecules on Ru, Rh, Ir and NiAl, derived from measurements (three are those of functionals that match molecular beams, one of them RPBE), the mean absolute error was 0.41 eV (46% of the mean size) in rev-vdW-DF2, 0.50 (55%) in r²SCAN+rVV10, 0.35 (39%) in optB88-vdW and 0.16 (18%) in RPBE. On average rev-vdW-DF2 put the 7 from the gas 0.56 eV (77%) too low, the 5 splittings on the surface 0.29 eV (31%) too low and the 3 recombinations 0.28 eV (22%) too high. In rev-vdW-DF2, 29 differences between them of over 0.2 eV (0.87 on average) were 58% off, and 86% had the right sign. So rev-vdW-DF2 missed our pass mark (0.2 eV and 25%, with differences under 50% off and 85% right in sign). RPBE met it. Trends between faces are barely tested. No measured case had a halogen, a precursor or a large ligand, or was on Mo or a silicide.", "A random 162 steps were searched again on PET-MAD alone, about three times as hard and from another seed. In rev-vdW-DF2 its top was over 0.1 eV lower (about 14% of a typical barrier) in 24, and that much higher in 11. Only 10 of the lower ones were converged saddles that lead to the products, and those were at most 0.5 eV lower.", "As a test of the program alone, VASP made r²SCAN+rVV10 single points on the same structures for 1099 steps of smaller fragments without spin. Its barriers differed from our DFT code's by a mean 0.004 eV (0.6% of their mean size), and by at most 0.03."], "outcome": "The top is a saddle that was converged on DFT's forces, with a negative curvature along its mode. DFT relaxations from its two sides gave the structures before and after it. Those could stop at 0.05 eV/Å, so either may be a shelf and no true minimum.", "top_above_the_reactants_eV": {"rev-vdW-DF2": 1.58, "r²SCAN+rVV10": 1.67, "optB88-vdW": 1.59, "RPBE": 1.64, "range": "0.09 eV, 6% of their mean size (0.09 eV without RPBE)"}, "reaction_energy_eV": {"rev-vdW-DF2": 0.27, "r²SCAN+rVV10": 0.19, "optB88-vdW": 0.26, "RPBE": 0.36, "range": "0.17 eV, 63% of their mean size (0.08 eV without RPBE)", "signs": "agree"}, "rates": {"about": "By transition-state theory, at kT/h over the highest in free energy of the top and the two sides, with no tunnelling, diffusion or count of equivalent paths. Where two fragments meet, a constant is per site, and is to be multiplied by both coverages. The adsorbate's atoms vibrate harmonically on a rigid slab, with imaginary modes and those under 50 cm⁻¹ raised to that, which understates the entropy of what is loosely bound.", "°C": [200, 300, 400], "forward": {"rev-vdW-DF2_zero_point_change_to_the_top_eV": -0.17, "rev-vdW-DF2_prefactor_over_the_top_at_300_°C_per_s": "5.8e+12", "log10_rate_constant_per_s": {"rev-vdW-DF2": [-2.4, 0.3, 2.2], "r²SCAN+rVV10": [-3.3, -0.4, 1.6], "optB88-vdW": [-2.4, 0.3, 2.2], "RPBE": [-3.0, -0.2, 1.8], "range": [0.9, 0.7, 0.6], "range_without_RPBE": [0.9, 0.7, 0.6]}}, "backward": {"rev-vdW-DF2_zero_point_change_to_the_top_eV": -0.07, "rev-vdW-DF2_prefactor_over_the_top_at_300_°C_per_s": "1.1e+13", "log10_rate_constant_per_s": {"rev-vdW-DF2": [-0.4, 2.0, 3.7], "r²SCAN+rVV10": [-2.1, 0.6, 2.5], "optB88-vdW": [-0.4, 2.0, 3.7], "RPBE": [0.1, 2.4, 4.0], "range": [2.2, 1.8, 1.5], "range_without_RPBE": [1.7, 1.4, 1.2]}}}, "in_rev-vdW-DF2": {"apart": {"CH3CCH2*": "C to 1 Si; C to 2 Si", "CH2CCH2*": "C to 1 Si (×3)", "H*": "H to 1 Si"}, "along_the_path": {"before": {"eV_against_the_top_on_the_structures_mesh": -1.59, "parting_C5–H8_Å": 1.1, "bonded": "C to 1 Si; C to 2 Si"}, "top": {"eV_against_the_top_on_the_structures_mesh": 0.0, "parting_C5–H8_Å": 1.47, "bonded": "C to 1 Si (×2); H to 1 Si"}, "after": {"eV_against_the_top_on_the_structures_mesh": -0.59, "parting_C5–H8_Å": 3.08, "bonded": "C to 1 Si (×2); H to 1 Si"}}, "at_the_top": {"bonds_to_the_slab_Å": {"C1–Si(s)": [1.96], "C4–Si(s)": [1.9], "H8–Si(s)": [1.67]}, "own_bonds_Å": {"C1–H2": 1.1, "C1–H3": 1.1, "C1–C4": 1.48, "C4–C5": 1.4, "C5–H6": 1.1, "C5–H7": 1.1}, "bader_charge_e": -1.41, "bader_charges_e": {"C1": -0.57, "H2": 0.03, "H3": 0.04, "C4": -0.65, "C5": -0.07, "H6": 0.04, "H7": 0.05, "H8": -0.27}, "work_function_eV": {"clean": 4.92, "with_it": 4.46}, "largest_move_of_a_slab_atom_Å": 0.52, "wavenumbers_cm-1": "845i 153 218 245 326 441 472 520 574 695 890 921 990 1025 1028 1163 1206 1352 1389 1471 2933 2976 2992 3060", "structure_Å": "C1 0.00 0.00 1.76; H2 0.56 -0.38 2.63; H3 -0.11 1.09 1.85; C4 -1.28 -0.71 1.54; C5 -1.51 -1.92 2.19; H6 -0.93 -2.16 3.10; H7 -2.49 -2.40 2.12; H8 -0.85 -2.86 1.27; Si(s) 0.96 -0.16 0.06; Si(s) -2.18 -0.56 -0.13; Si(s) -0.47 -3.20 -0.32"}}, "run_times": ["a search for a fragment's poses with the learned potential PET-MAD (98 atoms): 335 s on 16 vCPUs (AMD EPYC).", "a search for a step's saddles with the learned potential PET-MAD (98 atoms): 562 s on 16 vCPUs (AMD EPYC).", "rev-vdW-DF2 search for a saddle and its ends in our DFT code, with the learned potential PET-MAD choosing the steps, 2 runs (98 atoms): 589 to 903 s each on 16 vCPUs (Intel Xeon).", "rev-vdW-DF2 relaxation of a slab in our DFT code (90 atoms): 40 s on 16 vCPUs (AMD EPYC).", "rev-vdW-DF2 single point on a slab in our DFT code, with a search for lower electronic states, 3 runs (90 to 98 atoms): 27 to 638 s each on 16 vCPUs (AMD EPYC, Intel Xeon).", "r²SCAN+rVV10 single point on a slab in our DFT code, with a search for lower electronic states, 2 runs (90 to 98 atoms): 126 to 151 s each on 16 vCPUs (AMD EPYC).", "optB88-vdW single point on a slab in our DFT code, with a search for lower electronic states, 2 runs (90 to 98 atoms): 44 to 56 s each on 16 vCPUs (AMD EPYC).", "RPBE single point on a slab in our DFT code, with a search for lower electronic states, 2 runs (90 to 98 atoms): 29 to 57 s each on 16 vCPUs (AMD EPYC, Intel Xeon).", "searches for saddles and their ends with a learned potential, and not DFT (98 atoms): 18 s on one shared H100.", "rev-vdW-DF2 force constants of an adsorbate by finite differences in our DFT code, 2 runs (98 atoms): 455 to 679 s each on 16 vCPUs (AMD EPYC, Intel Xeon)."]}